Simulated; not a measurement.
{"formula": "ErNi4Cd", "space_group": "F-43m", "property": "electron–phonon coupling and superconductivity", "method": {"name": "Harmonic phonons and their coupling to the electrons by linear response in r²SCAN, without spin–orbit coupling, and then the isotropic Eliashberg equations, with an assumed μ* of 0.13, the conventional value (arXiv:cond-mat/9604124), which we take at the phonons' root mean square energy", "program": "our DFT code", "known_error": "In our tests on 39 superconductors it gave 0.3 to 5.5 times the measured transition temperature, and typically 1.3 times, on 20 its λ was typically 1.5 times the value inferred from experiment, and a few metals that hardly superconduct, or don't, got transitions of up to 12 K, but no crystal in those tests has 4f moments."}, "notes": ["The mesh of phonons stands for a supercell 12 Å wide. The electrons' smearing of 0.4 eV, with which the phonons were calculated, can hide a weak charge-density wave. For the sums over the Fermi surface, the phonons and their coupling were interpolated onto a much denser mesh.", "The 4f moments of Er, which would break the pairs and could remove any transition, are left out.", "A transition temperature of zero means that none was found down to 0.1 K.", "The remaining notes are on the crystal's structure and ground state.", "Er is calculated as trivalent, with its 4f electrons held in the core, so their moment and levels are left out. Its PAW file is pslibrary's, regenerated with an added f projector that was set by agreement with VASP."], "caution": "Some of these results are doubtful; see the notes after them.", "values": {"electron_phonon_coupling_lambda": 0.14, "lambda_by_the_element_that_moves": {"Er": 0.02, "Ni": 0.09, "Cd": 0.02}, "three_lowest_branches_share_of_lambda_percent": 12, "most_strongly_coupled_share_of_the_zone_that_gives_half_of_lambda_percent": 42, "superconducting_temperature_without_4f_moments_K": 0.0, "superconducting_temperature_at_other_mu_star_without_4f_moments_K": {"0.10": 0, "0.16": 0}, "superconducting_temperature_anisotropic_without_4f_moments_K": 0.0, "sommerfeld_coefficient_with_phonon_enhancement_mJ_per_K2_per_mol_of_formula_units": 10, "states_of_both_spins_at_fermi_level_per_eV_per_atom": 0.62, "plasma_energy_eV": 3.7, "root_mean_square_fermi_speed_1e6_m_per_s": 0.35, "coupling_weighted_logarithmic_mean_phonon_energy_meV": 18, "coupling_weighted_root_mean_square_phonon_energy_meV": 20, "lambda_times_mean_square_phonon_energy_meV2": 56, "phonon_energy_below_which_half_of_lambda_lies_meV": 18, "highest_phonon_energy_meV": 38}, "structure": {"cell": {"a": 6.927}, "sites": [["Er", "4a", 0, 0, 0], ["Ni", "16e", 0.624, 0.624, 0.624], ["Cd", "4c", 0.25, 0.25, 0.25]], "relaxed_in": "r²SCAN", "starting_structure": "a calculated one from the Materials Project"}, "ground_state": {"method": "r²SCAN", "program": "our DFT code", "energy_above_hull_meV_per_atom": 0, "magnetic_order_without_4f_moments": "none", "kind_of_order_is_decided_in_this_method": false}, "notes_on_the_results": {"notes": ["The density of states is averaged over much less than 0.1 eV, and a mean over that range differs from it.", "With an eighth of the points on the mesh for the Fermi surface, λ comes out 2% lower. The full mesh's density of states is within 3% of the converged one. The phonons' own mesh wasn't refined. At q = (0.5, 0.5, 0.5) in the reciprocal axes of the cell that is given, where a distortion would double the primitive cell, the phonons are merely interpolated, so an instability there could be missed.", "The remaining notes are on the crystal's structure and ground state.", "A rougher run with a net moment of 1 μB held in the primitive cell lay 6.0 meV per atom lower, so a state with moments probably lies lower."]}, "run_times": {"this_property": ["Our DFT code, r²SCAN single point, 2 runs (6 atoms): 5 s (10×10×10 k-mesh) and 9 s (5×5×5 k-mesh) on 4 vCPUs.", "Our DFT code, r²SCAN relaxation (6 atoms, 8×8×8 k-mesh, 4 steps): 22 s on 4 vCPUs (Intel Xeon).", "Our DFT code, r²SCAN DFPT electron–phonon coupling with its ground state, Boltzmann resistivity and Eliashberg equations (6 atoms, 432 k-points, 16-point q-mesh, 8,192-point fine k- and q-mesh): 9.3 min on 16 vCPUs (AMD EPYC).", "Together these used 2.5 vCPU-hours."]}}